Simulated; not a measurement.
{"formula": "Na3Ca3InP4", "space_group": "P6_3mc", "property": "phonon spectrum", "method": {"name": "harmonic phonons by finite displacements in r²SCAN", "program": "The DFT code for the forces and phonopy 4.13 for the interpolation, with our own scripts for the force constants and sums", "known_error": "In our tests of r²SCAN on insulators without moments, the highest optical frequency at Γ, without any longitudinal shift, was typically 1.3% from the measured one (91 crystals) and the entropy at 298 K 1.2% (62), with nine in ten within about 6 and 4%, but one soft polar mode was 30% too low."}, "notes": ["The force constants are from frozen waves at 4 distinct wavevectors, on a superlattice that is at least 14 Å across.", "The LO–TO splitting is from Born charges and ε∞ found by perturbation theory with r²SCAN.", "The optical frequencies at Γ are without the shift of the longitudinal modes.", "The sums over the modes are given whether or not the crystal survives to each temperature, and leave out anharmonicity and thermal expansion.", "An instability between the calculated wavevectors could be missed, as could a weak one to a uniform strain.", "The Debye temperature is that of a Debye spectrum with the same mean frequency, and can lie far from the usual one, which rests on the sound waves.", "The dispersion's lines are in the reciprocal axes of the conventional cell, and run from Γ up to the wave that doubles the primitive cell. A point with * is interpolated, which is least sure for the lowest branches, and can make a real mode imaginary. At ζ = 0 the longitudinal modes have their shift for that direction.", "The remaining notes are on the crystal's structure and ground state.", "The gap in r²SCAN is typically 20 to 30% too narrow, by our tests."], "values": {"has_imaginary_modes": false, "highest_frequency_cm-1": 348, "optical_frequencies_at_gamma_cm-1": [59, 59, 78, 78, 82, 85, 87, 87, 92, 92, 98, 98, 100, 100, 104, 114, 116, 136, 136, 142, 142, 142, 142, 144, 148, 149, 154, 154, 162, 162, 176, 176, 183, 183, 183, 183, 183, 187, 194, 194, 195, 195, 200, 209, 209, 218, 230, 230, 248, 248, 248, 250, 252, 257, 257, 301, 304, 316, 316, 326, 326, 332, 334], "highest_longitudinal_frequency_at_gamma_cm-1": 348, "frequencies_at_zone_boundary_cm-1": {"M": [36, 40, 40, 56, 74, 78, 78, 82, 86, 87, 88, 91, 94, 94, 103, 106, 107, 114, 120, 120, 123, 131, 136, 139, 139, 142, 148, 150, 153, 157, 159, 166, 166, 169, 173, 176, 180, 185, 189, 194, 194, 195, 198, 199, 200, 204, 210, 212, 215, 217, 227, 238, 242, 246, 253, 260, 265, 270, 303, 304, 315, 317, 324, 339, 342, 344], "A": [48, 48, 48, 48, 69, 69, 69, 69, 83, 83, 99, 99, 99, 99, 102, 102, 110, 110, 113, 113, 113, 113, 134, 134, 145, 145, 146, 146, 146, 146, 165, 165, 168, 168, 168, 168, 187, 187, 187, 187, 196, 196, 196, 196, 212, 212, 231, 231, 231, 231, 241, 241, 243, 243, 243, 243, 251, 251, 317, 317, 320, 320, 320, 320, 335, 335], "L": [50, 50, 62, 62, 67, 67, 71, 71, 80, 80, 84, 84, 102, 102, 107, 107, 108, 108, 120, 120, 136, 136, 144, 144, 146, 146, 153, 153, 155, 155, 158, 158, 167, 167, 171, 171, 183, 183, 186, 186, 190, 190, 191, 191, 202, 202, 214, 214, 215, 215, 231, 231, 246, 246, 258, 258, 261, 261, 309, 309, 321, 321, 327, 327, 341, 341]}, "dispersion_cm-1": {"(ζ, 0, 0)": {"ζ = 0": [0, 0, 0, 59, 59, 78, 79, 82, 85, 87, 87, 92, 92, 98, 98, 100, 103, 104, 114, 116, 136, 136, 142, 142, 143, 143, 144, 148, 149, 154, 154, 162, 163, 176, 183, 183, 183, 183, 183, 187, 193, 194, 195, 195, 198, 200, 209, 218, 230, 230, 236, 248, 248, 248, 250, 252, 257, 271, 301, 304, 316, 316, 326, 332, 334, 348], "ζ = 1/4*": [21, 25, 48, 53, 64, 72, 80, 81, 83, 84, 88, 92, 96, 97, 99, 102, 108, 113, 118, 121, 125, 128, 136, 140, 141, 142, 148, 150, 154, 156, 159, 164, 164, 175, 176, 179, 180, 184, 184, 188, 194, 195, 196, 199, 200, 204, 204, 210, 224, 231, 233, 235, 243, 251, 253, 255, 265, 268, 302, 305, 316, 317, 325, 336, 337, 347], "ζ = 1/2": [36, 40, 40, 56, 74, 78, 78, 82, 86, 87, 88, 91, 94, 94, 103, 106, 107, 114, 120, 120, 123, 131, 136, 139, 139, 142, 148, 150, 153, 157, 159, 166, 166, 169, 173, 176, 180, 185, 189, 194, 194, 195, 198, 199, 200, 204, 210, 212, 215, 217, 227, 238, 242, 246, 253, 260, 265, 270, 303, 304, 315, 317, 324, 339, 342, 344]}, "(ζ, ζ, 0)": {"ζ = 0": [0, 0, 0, 59, 59, 78, 79, 82, 85, 87, 87, 92, 92, 98, 98, 100, 103, 104, 114, 116, 136, 136, 142, 142, 143, 143, 144, 148, 149, 154, 154, 162, 163, 176, 183, 183, 183, 183, 183, 187, 193, 194, 195, 195, 198, 200, 209, 218, 230, 230, 236, 248, 248, 248, 250, 252, 257, 271, 301, 304, 316, 316, 326, 332, 334, 348], "ζ = 1/3*": [43, 43, 54, 56, 71, 71, 80, 80, 81, 81, 89, 89, 98, 101, 101, 101, 105, 118, 119, 125, 125, 132, 138, 138, 140, 140, 145, 153, 153, 156, 163, 166, 166, 169, 171, 178, 178, 188, 192, 192, 195, 195, 197, 199, 199, 204, 208, 212, 212, 227, 227, 227, 243, 243, 253, 265, 267, 267, 304, 304, 314, 320, 320, 341, 341, 344], "ζ = 1/2": [36, 40, 40, 56, 74, 78, 78, 82, 86, 87, 88, 91, 94, 94, 103, 106, 107, 114, 120, 120, 123, 131, 136, 139, 139, 142, 148, 150, 153, 157, 159, 166, 166, 169, 173, 176, 180, 185, 189, 194, 194, 195, 198, 199, 200, 204, 210, 212, 215, 217, 227, 238, 242, 246, 253, 260, 265, 270, 303, 304, 315, 317, 324, 339, 342, 344]}, "(0, 0, ζ)": {"ζ = 0": [0, 0, 0, 59, 59, 78, 78, 82, 85, 87, 87, 92, 92, 98, 98, 100, 100, 106, 114, 116, 136, 136, 142, 142, 142, 143, 144, 148, 150, 154, 154, 162, 162, 176, 176, 183, 183, 183, 183, 184, 194, 194, 195, 195, 200, 209, 209, 218, 230, 230, 248, 248, 248, 248, 250, 252, 257, 257, 304, 316, 316, 326, 326, 327, 334, 339], "ζ = 1/4*": [27, 27, 61, 65, 65, 70, 70, 78, 78, 83, 89, 91, 91, 101, 101, 102, 102, 106, 113, 114, 129, 132, 132, 137, 137, 140, 144, 147, 151, 160, 160, 161, 161, 167, 167, 185, 185, 185, 185, 193, 194, 194, 198, 200, 200, 215, 215, 217, 234, 234, 241, 244, 244, 245, 250, 252, 252, 252, 309, 317, 317, 324, 324, 324, 334, 338], "ζ = 1/2": [48, 48, 48, 48, 69, 69, 69, 69, 83, 83, 99, 99, 99, 99, 102, 102, 110, 110, 113, 113, 113, 113, 134, 134, 145, 145, 146, 146, 146, 146, 165, 165, 168, 168, 168, 168, 187, 187, 187, 187, 196, 196, 196, 196, 212, 212, 231, 231, 231, 231, 241, 241, 243, 243, 243, 243, 251, 251, 317, 317, 320, 320, 320, 320, 335, 335]}}, "density_of_states": {"bin_width_cm-1": 20, "percent_of_modes": [0, 1, 4, 6, 10, 8, 7, 10, 9, 12, 7, 5, 6, 3, 0, 5, 5, 2]}, "mean_frequency_cm-1": 174, "mean_frequency_by_element_cm-1": {"Na": 153, "Ca": 157, "In": 131, "P": 214}, "debye_temperature_of_the_mean_frequency_K": 334, "widest_gap_cm-1": 30, "branch_groups": [{"branches": 58, "range_cm-1": [0, 271], "kinetic_energy_percent": {"Ca": 31, "Na": 30, "P": 30}}, {"branches": 8, "range_cm-1": [301, 348], "kinetic_energy_percent": {"P": 83}}], "zero_point_energy_meV_per_atom": 32.4, "vibrational_free_energy_meV_per_atom": {"50 K": 32, "100 K": 28, "200 K": 9, "298 K": -20, "600 K": -153, "1000 K": -388}, "vibrational_entropy_J_per_K_mol_atoms": {"50 K": 3.5, "100 K": 11.1, "200 K": 24.2, "298 K": 33.2, "600 K": 50.0, "1000 K": 62.6}, "isochoric_heat_capacity_J_per_K_mol_atoms": {"50 K": 7.0, "100 K": 15.3, "200 K": 21.5, "298 K": 23.3, "600 K": 24.5, "1000 K": 24.8}, "isochoric_specific_heat_at_298_K_J_per_g_K": 0.599, "mean_on_site_force_constant_N_per_m": {"Na": 38, "Ca": 66, "In": 163, "P": 97}, "rms_displacement_along_one_axis_at_298_K_Å": {"Na": 0.167, "Ca": 0.126, "In": 0.099, "P": 0.117}, "rms_displacement_along_one_axis_at_0_K_Å": {"Na": 0.078, "Ca": 0.058, "In": 0.039, "P": 0.057}, "rms_displacement_by_axis_at_298_K_Å": {"Na": {"c": 0.19, "perpendicular to c": 0.154}, "Ca": {"c": 0.114, "perpendicular to c": 0.132}, "In": {"c": 0.1, "perpendicular to c": 0.098}, "P": {"c": 0.115, "perpendicular to c": 0.118}}}, "structure": {"cell": {"a": 9.354, "c": 7.103}, "sites": [["Na", "6c", 0.1364, 0.8636, 0], ["Ca", "6c", 0.472, 0.528, 0.3372], ["In", "2b", "1/3", "2/3", 0.7171], ["P", "2b", "1/3", "2/3", 0.0799], ["P", "6c", 0.1862, 0.8138, 0.5988]], "relaxed_in": "r²SCAN", "starting_structure": "a measured one from the Crystallography Open Database"}, "ground_state": {"method": "r²SCAN", "program": "dft", "energy_above_hull_meV_per_atom": 5, "magnetic_order": "none"}, "notes_on_the_results": {"notes": ["The zone's boundary is listed only where a wave doubles the cell. The softest mode there has 47% of its kinetic energy on Ca, 36% on P and 17% on Na. P moves furthest."]}, "run_times": {"this_property": ["r²SCAN single point (22 atoms, 72 k-points): 54 s on 4 vCPUs (Intel Xeon).", "r²SCAN single point, 62 runs: from 14 s (22 atoms, 72 k-points) to 1.9 min (44 atoms, 36 k-points) on 16 vCPUs, summing to 50 min.", "r²SCAN DFPT permittivity and Born charges with their ground state (22 atoms, 80 k-points, further k-points of its own for the field's response): 81 s on 16 vCPUs (Intel Xeon).", "phonopy, phonon spectrum and thermal properties from given force constants (22 atoms): 5 s on 4 vCPUs (Intel Xeon).", "phonopy, phonon density of states from given force constants (22 atoms): 2 s on 4 vCPUs (Intel Xeon).", "phonopy, phonon dispersion from given force constants (22 atoms): 2 s on 4 vCPUs (Intel Xeon).", "Together these used 14 vCPU-hours."]}}